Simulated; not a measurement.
{"formula": "Li3CdSi", "space_group": "Cmcm", "property": "electric field gradients and quadrupole couplings", "method": {"name": "r²SCAN", "program": "dft", "known_error": "In our tests on 74 crystals, 83 quadrupole couplings of various elements lay typically 10% from the measured ones, and within 25% four times in five, though small ones can be far off."}, "notes": ["The gradients are for atoms at rest. Vzz is the tensor's principal value of largest size. A coupling is the size of eQVzz/h, for the isotope's tabulated quadrupole moment Q (Stone, IAEA, INDC(NDS)-0833, 2021). A site's number counts its element's sites in the structure's order."], "caution": "Some of these results are doubtful; see the notes after them.", "structure": {"cell": {"a": 4.436, "b": 15.8, "c": 4.509}, "sites": [["Li", "4c", 0, 0.0546, 0.25], ["Li", "4c", 0, 0.2506, 0.25], ["Li", "4c", 0, 0.6618, 0.25], ["Cd", "4c", 0, 0.4409, 0.25], ["Si", "4c", 0, 0.846, 0.25]], "relaxed_in": "r²SCAN", "starting_structure": "a calculated one from the Alexandria database"}, "values": {"sites": {"Li1": {"Vzz_1e21_V_per_m2": -0.05, "asymmetry": 0.6, "Vzz_axis": "along c", "isotope": "7Li", "quadrupole_coupling_size_MHz": 0.052, "highest_NQR_line_MHz": 0.027}, "Li2": {"Vzz_1e21_V_per_m2": -0.02}, "Li3": {"Vzz_1e21_V_per_m2": -0.02}, "Cd": {"Vzz_1e21_V_per_m2": 5.94, "asymmetry": 0.91}, "Si": {"Vzz_1e21_V_per_m2": -0.97, "asymmetry": 0.85}}}, "ground_state": {"method": "r²SCAN", "program": "dft", "energy_above_hull_meV_per_atom": 0, "magnetic_order": "none"}, "notes_on_the_results": {"notes": ["At Cd and Si, a coarser mesh of k-points may change the gradient by up to a quarter, or by 0.04 × 10²¹ V/m² where it is small.", "At Li2 the asymmetry comes out as 0.15, with Vzz along c, and 7Li's coupling and highest NQR line as 0.024 and 0.012 MHz. Only Vzz is given as a value, and it shows only that the gradient is near zero, since in a metal so small a one may be mostly the k-mesh's noise.", "At Li3 the asymmetry comes out as 0.55, with Vzz along b (towards a neighbouring Si), and 7Li's coupling and highest NQR line as 0.024 and 0.013 MHz. Only Vzz is given as a value, and it shows only that the gradient is near zero, since in a metal so small a one may be mostly the k-mesh's noise.", "Where the asymmetry is near 1, Vzz's sign and axis say little."]}, "run_times": {"this_property": ["r²SCAN single point with electric field gradients, 2 runs (10 atoms): 10 s (1,120 k-points) and 15 s (2,688 k-points) on 16 vCPUs (Intel Xeon)."]}}